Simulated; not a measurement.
{"material": "amorphous Ge₅₁Ti₄₉ oxide", "family": "optical oxide films and glasses", "design": {"base": "Ti", "second": "Ge", "second_percent": 51, "third": null, "third_percent": 0, "fourth": null, "fourth_percent": 0}, "nominal_atomic_percent": {"Ge": 17.0, "O": 66.67, "Ti": 16.33}, "method": "One cell of this glass, which learned potentials quenched from the melt and DFT then relaxed. One cell's values scatter about the glass's. Springs kept the hot anions from pairing. So fast a quench leaves more disorder than a real glass has, and the composition may really crystallise or unmix. VASP then calculated the cells in r²SCAN+rVV10 at one k-point, without spin. A cell counts as relaxed if no force is over 0.15 eV/Å. A learned potential proposes how the ions follow a strain or a field, and directions in which it slides are pinned. That can leave one cell's modulus a fifth too high. The moduli are Voigt's averages, an upper bound. Neighbours are counted within 1.32 times the cation's usual distance to its three nearest anions, and their means are over the cations. The mean bond length averages each kind of bond's median. The formation energy is from the elements' crystals and molecules, whose runs had their own cutoff and k-meshes, with no correction. The electrons' responses are plain r²SCAN's. The spectrum is of independent electrons on a finer mesh, with the empty bands raised by HSE06's shift. Tauc's line is fitted where α is 30,000 to 200,000 per cm, and no gap is given where it ends well below the cells' lowest transitions. The index is at 633 nm, from ε∞ in a finite field, with that spectrum's dispersion.", "check_against_measurements": {"summary": "Against measurements on dense films and bulk glasses of oxides and oxynitrides, this method's mean error, and its root-mean-square error in a change, were: density 1% low and 5% (45 cases); Young's modulus 18% low and 21% (29 cases); index 1% high and 3% (34 cases); dielectric constant κ 3% low and 37% (76 cases); Tauc gap 13% low and 23% (31 cases, and 1 with no value). Over amorphous materials of all sorts, they were 1% high and 2% for 50 bond lengths, and 1% high and 13% for 53 coordination numbers. No formation energy or thermal conductivity was compared.", "properties": {"density": {"bar": "met", "least_change_taken_as_resolved": "12%"}, "Young's modulus": {"bar": "missed, with an error in a change of 21% (23% among films), against a bar of 11% and 64% for predicting no change", "least_change_taken_as_resolved": "26%"}, "refractive index": {"bar": "missed, with an error in a change of 4.1% among films, against a bar of 3.5% and 19% for predicting no change", "least_change_taken_as_resolved": "7%"}, "dielectric constant κ": {"bar": "missed, with an error in a change of 37% (45% among films), against a bar of 15% and 90% for predicting no change", "least_change_taken_as_resolved": "57%"}, "Tauc gap": {"bar": "missed, with an error in a change of 23%, against a bar of 9% and 39% for predicting no change", "least_change_taken_as_resolved": "26%"}, "mean bond length": {"bar": "missed, with an error in a change of 2.7% among films, against a bar of 2% and 22% for predicting no change", "least_change_taken_as_resolved": "4%"}, "mean coordination number": {"bar": "missed, with an error in a change of 13% (15% among films), against a bar of 10% and 69% for predicting no change", "least_change_taken_as_resolved": "17%"}}}, "atoms_in_the_cell": {"Ge": 17, "O": 68, "Ti": 17}, "density_g_per_cm3": 3.866, "youngs_modulus_gpa": 73.938, "mean_coordination": 4.706, "mean_bond_length_angstrom": 1.825, "formation_energy_ev_per_atom": -2.477, "static_dielectric_constant": 12.198, "refractive_index": 1.976, "tauc_gap_ev": 4.626, "bulk_modulus_gpa": 53.991, "shear_modulus_gpa": 29.069, "electronic_dielectric_constant": 3.75, "hse06_gap_between_levels_at_gamma_ev": 4.399, "failures": [], "structure_from_the_learned_potential": {"cubic_cell_side_angstrom": 11.096, "positions_angstrom": {"Ge": [[1.433, 10.248, 7.254], [3.944, 0.159, 8.993], [0.056, 1.088, 2.62], [9.578, 2.449, 5.038], [6.518, 6.329, 7.025], [4.099, 4.898, 0.457], [6.822, 1.462, 9.002], [8.743, 5.466, 1.19], [4.943, 1.381, 3.73], [9.748, 9.455, 3.218], [1.449, 6.635, 0.802], [2.433, 5.291, 4.34], [11.05, 0.729, 10.664], [8.29, 5.271, 5.22], [2.413, 10.701, 4.297], [3.321, 3.262, 9.185], [4.202, 8.814, 10.962]], "O": [[6.997, 3.127, 8.673], [6.74, 9.358, 9.09], [8.947, 9.997, 6.232], [5.371, 4.986, 1.608], [2.853, 4.045, 5.419], [1.292, 10.88, 5.63], [1.184, 2.413, 1.816], [1.562, 0.128, 2.861], [5.122, 7.544, 7.191], [10.732, 2.482, 3.733], [2.286, 0.247, 8.329], [6.471, 0.564, 3.609], [8.033, 5.259, 6.983], [9.58, 3.911, 1.5], [1.627, 0.552, 0.002], [10.674, 1.597, 9.175], [3.047, 9.076, 4.129], [1.869, 8.562, 7.193], [5.481, 0.692, 8.198], [1.572, 7.295, 2.447], [4.304, 4.597, 9.819], [1.454, 6.551, 5.132], [10.754, 8.429, 4.181], [10.015, 0.044, 3.556], [5.633, 7.777, 10.982], [10.238, 9.055, 1.597], [5.353, 7.721, 2.73], [6.25, 10.181, 5.865], [3.729, 1.75, 10.061], [10.093, 10.343, 10.34], [9.017, 8.528, 9.182], [3.852, 2.764, 7.601], [3.223, 6.418, 0.694], [3.818, 6.063, 3.651], [1.593, 3.489, 9.18], [8.533, 1.111, 5.512], [7.517, 7.913, 6.897], [5.329, 4.985, 6.847], [0.909, 4.996, 0.525], [3.41, 9.016, 1.383], [7.751, 4.679, 10.938], [10.503, 7.29, 7.191], [4.42, 10.474, 10.498], [10.231, 1.072, 1.094], [0.35, 4.625, 7.009], [4.13, 1.366, 2.16], [7.911, 9.222, 0.264], [9.778, 5.993, 4.771], [0.543, 7.653, 10.803], [3.141, 3.482, 0.794], [10.832, 10.259, 7.737], [6.932, 6.308, 8.922], [8.8, 6.913, 0.019], [7.641, 5.928, 2.468], [8.366, 3.628, 4.679], [8.209, 0.504, 8.288], [10.269, 6.249, 2.079], [1.041, 4.865, 3.363], [10.369, 2.216, 6.661], [3.763, 0.598, 4.777], [4.195, 9.688, 7.878], [3.193, 8.063, 9.746], [8.066, 9.316, 3.655], [2.513, 6.191, 7.809], [9.744, 4.24, 9.088], [7.197, 0.798, 10.572], [5.258, 2.855, 4.643], [6.726, 6.057, 4.918]], "Ti": [[5.918, 6.088, 3.029], [2.834, 1.718, 0.928], [7.957, 4.612, 9.191], [11.086, 3.32, 8.321], [5.942, 9.3, 7.383], [0.923, 6.289, 6.906], [7.226, 7.738, 10.175], [9.594, 0.447, 7.124], [9.254, 8.505, 7.355], [0.227, 4.036, 1.892], [10.023, 8.461, 11.047], [4.47, 3.62, 6.137], [11.034, 6.705, 3.653], [3.461, 7.916, 2.822], [3.355, 7.795, 7.998], [8.147, 10.388, 10.082], [7.55, 10.702, 4.728]]}}, "structure_relaxed_by_dft": {"cubic_cell_side_angstrom": 11.045, "positions_angstrom": {"Ge": [[1.394, 10.161, 7.245], [3.909, 0.141, 8.936], [0.045, 1.043, 2.605], [9.516, 2.454, 4.995], [6.482, 6.313, 6.983], [4.112, 4.884, 0.44], [6.777, 1.468, 8.946], [8.725, 5.456, 1.224], [4.93, 1.362, 3.666], [9.689, 9.39, 3.205], [1.441, 6.596, 0.803], [2.435, 5.24, 4.321], [11.002, 0.733, 10.586], [8.264, 5.281, 5.183], [2.38, 10.633, 4.3], [3.328, 3.266, 9.102], [4.172, 8.777, 10.934]], "O": [[6.967, 3.129, 8.595], [6.687, 9.322, 9.079], [8.896, 9.973, 6.172], [5.384, 4.978, 1.593], [2.833, 3.985, 5.398], [1.266, 10.845, 5.64], [1.248, 2.334, 1.844], [1.471, 11.029, 2.864], [5.084, 7.524, 7.155], [10.71, 2.446, 3.722], [2.226, 0.221, 8.326], [6.456, 0.536, 3.541], [8.008, 5.247, 6.948], [9.554, 3.911, 1.585], [1.631, 0.535, 11.029], [10.62, 1.582, 9.087], [3.051, 9.012, 4.193], [1.832, 8.473, 7.16], [5.471, 0.635, 8.135], [1.586, 7.255, 2.452], [4.327, 4.589, 9.745], [1.482, 6.522, 5.112], [10.749, 8.423, 4.181], [9.865, 0.053, 3.512], [5.595, 7.726, 10.954], [10.211, 9.051, 1.583], [5.345, 7.714, 2.731], [6.207, 10.165, 5.824], [3.739, 1.749, 9.979], [10.034, 10.298, 10.288], [8.949, 8.485, 9.175], [3.854, 2.706, 7.534], [3.216, 6.388, 0.691], [3.818, 6.026, 3.633], [1.595, 3.487, 9.115], [8.454, 1.135, 5.497], [7.471, 7.922, 6.886], [5.294, 4.955, 6.795], [0.881, 4.959, 0.534], [3.377, 8.989, 1.41], [7.739, 4.649, 10.906], [10.424, 7.246, 7.203], [4.389, 10.439, 10.466], [10.182, 1.123, 1.063], [0.347, 4.611, 6.937], [4.124, 1.306, 2.095], [7.862, 9.186, 0.309], [9.777, 5.974, 4.771], [0.561, 7.621, 10.735], [3.136, 3.475, 0.771], [10.73, 10.157, 7.71], [6.887, 6.282, 8.887], [8.759, 6.888, 0.027], [7.628, 5.902, 2.518], [8.319, 3.642, 4.606], [8.159, 0.499, 8.248], [10.204, 6.332, 2.069], [1.046, 4.835, 3.322], [10.309, 2.224, 6.621], [3.719, 0.631, 4.724], [4.142, 9.635, 7.827], [3.157, 8.03, 9.715], [8.013, 9.195, 3.657], [2.503, 6.126, 7.788], [9.716, 4.246, 9.04], [7.144, 0.84, 10.539], [5.249, 2.857, 4.545], [6.696, 6.088, 4.923]], "Ti": [[5.888, 6.074, 3.028], [2.864, 1.695, 0.857], [7.925, 4.604, 9.156], [11.035, 3.32, 8.248], [5.92, 9.296, 7.351], [0.924, 6.282, 6.88], [7.192, 7.688, 10.154], [9.537, 0.462, 7.085], [9.221, 8.499, 7.349], [0.277, 3.93, 1.889], [9.992, 8.432, 10.988], [4.478, 3.569, 6.077], [11.008, 6.701, 3.634], [3.46, 7.896, 2.848], [3.342, 7.738, 7.976], [8.07, 10.357, 10.086], [7.525, 10.636, 4.68]]}}, "run_times": ["melt and quench on the learned potential PET-MAD-S 1.6 (with VASP's single points, to correct its pressure), 6 runs (99 to 102 atoms): 7,818 to 10,914 s each on 4 vCPUs (AMD EPYC).", "r²SCAN+rVV10 relaxation in VASP, 6 runs (99 to 102 atoms): 655 to 3,686 s each on 16 vCPUs (AMD EPYC, Intel Xeon).", "r²SCAN response to a field in VASP, 4 runs (99 to 102 atoms): 1,100 to 3,808 s each on 16 vCPUs (AMD EPYC, Intel Xeon).", "r²SCAN+rVV10 force constants in VASP, 4 runs (99 to 102 atoms): 1,418 to 1,933 s each on 16 vCPUs (AMD EPYC, Intel Xeon).", "r²SCAN+rVV10 elastic constants in VASP, 6 runs (99 to 102 atoms): 1,893 to 3,644 s each on 16 vCPUs (AMD EPYC, Intel Xeon).", "HSE06 levels in VASP, 4 runs (99 to 102 atoms): 288 to 493 s each on 16 vCPUs (AMD EPYC, Intel Xeon).", "r²SCAN optical spectrum in VASP, 4 runs (99 to 102 atoms): 711 to 1,314 s each on 16 vCPUs (AMD EPYC, Intel Xeon).", "r²SCAN response to a field in VASP (again, by damped steps, as the Born charges had missed their sum rule) (99 atoms): 4,389 s on 16 vCPUs (AMD EPYC)."]}